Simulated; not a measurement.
{"formula": "Y2Cu3Zn4", "space_group": "Fmmm", "property": "Bader charges", "method": {"name": "r²SCAN, with Bader's analysis of the density", "program": "our DFT code", "known_error": "In our tests on over 100 crystals, our DFT code's and VASP's mean charges of an element differed by 0.01 e in the median, and by about 0.3 e at most, in perchlorates, where our DFT code's match a calculation with all the electrons."}, "notes": ["A Bader charge is not an oxidation state: in a salt it's usually smaller, and in an alloy it also counts how the atoms share the space.", "Our own script averages the atoms' charges, and gives any maximum of the density on a bond between two like atoms of a non-metal or metalloid to those atoms.", "Electrons between the atoms, as in an electride, count as an atom's unless the density has a maximum there."], "values": {"mean_charges_e": {"Y": 1.59, "Cu": -0.54, "Zn": -0.39}, "mean_basin_volumes_Å3": {"Y": 15.6, "Cu": 15.3, "Zn": 17.9}}, "structure": {"cell": {"a": 5.063, "b": 8.958, "c": 13.138}, "sites": [["Y", "8i", 0, 0, 0.3684], ["Cu", "4a", 0, 0, 0], ["Cu", "8e", 0.25, 0.25, 0], ["Zn", "16m", 0, 0.1674, 0.1617]], "relaxed_in": "r²SCAN", "starting_structure": "a calculated one from the Alexandria database"}, "ground_state": {"method": "r²SCAN", "program": "our DFT code", "energy_above_hull_meV_per_atom": 80, "magnetic_order": "none"}, "run_times": {"this_property": ["Our DFT code, r²SCAN single point with Bader charges (9 atoms, 675 k-points): 47 s on 4 vCPUs (AMD EPYC)."]}}